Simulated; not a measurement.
{"formula": "HfNbCAs", "space_group": "P6_3mc", "property": "Bader charges", "method": {"name": "r²SCAN, with Bader's analysis of the density", "program": "our DFT code", "known_error": "In our tests on over 100 crystals, our DFT code's and VASP's mean charges of an element differed by 0.01 e in the median, and by about 0.3 e at most, in perchlorates, where our DFT code's match a calculation with all the electrons."}, "notes": ["A Bader charge is not an oxidation state: in a salt it's usually smaller, and in an alloy it also counts how the atoms share the space.", "Our own script averages the atoms' charges, and gives any maximum of the density on a bond between two like atoms of a non-metal or metalloid to those atoms.", "Electrons between the atoms, as in an electride, count as an atom's unless the density has a maximum there.", "The values leave out spin–orbit coupling."], "structure": {"cell": {"a": 3.372, "c": 12.177}, "sites": [["Hf", "2b", "1/3", "2/3", 0], ["Nb", "2b", "1/3", "2/3", 0.3054], ["C", "2a", 0, 0, 0.4019], ["As", "2b", "1/3", "2/3", 0.6586]], "relaxed_in": "r²SCAN", "starting_structure": "a calculated one from the Open Quantum Materials Database"}, "values": {"mean_charges_e": {"Hf": 1.81, "Nb": 1.5, "C": -2.04, "As": -1.27}, "mean_basin_volumes_Å3": {"Hf": 12.4, "Nb": 12.8, "C": 13.3, "As": 21.5}}, "ground_state": {"method": "r²SCAN", "program": "our DFT code", "energy_above_hull_meV_per_atom": 0, "magnetic_order": "none"}, "run_times": {"this_property": ["Our DFT code, r²SCAN single point with Bader charges (8 atoms, 900 k-points): 32 s on 4 vCPUs (AMD EPYC)."]}}